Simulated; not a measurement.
{"formula": "C16H13ClO2S", "space_group": "P-1", "property": "refractive index and optical absorption", "method": {"name": "r²SCAN+rVV10 by independent particles, moved to HSE06's gap, without excitons, local fields, phonons or spin–orbit coupling", "program": "dft", "known_error": "In our tests on three crystals of molecules or rare-gas atoms the refractive index was 6 to 9% too high, partly because their relaxed cells are denser than the measured ones."}, "notes": ["Local fields, which are strong in a molecule or a molecular ion, would lower the index most along its bonds, and can halve the birefringence, though they hardly changed a carbonate's.", "The onsets rest on HSE06's gap, which is too narrow in such crystals, and leave out excitons, which lower a real edge and so take back much of that error, or reverse it. In our two tests, that gap lay 0.3 and 0.4 eV above the measured edge of absorption.", "Coordinates of k are in the reciprocal axes of the conventional cell.", "The remaining notes are on the crystal's structure and ground state.", "In a crystal of molecules, the gap in r²SCAN+rVV10 was typically 35 to 45% narrower than by G₀W₀ in our tests."], "caution": "The crystal's structure or ground state is in some doubt; see the notes after the results.", "structure": {"cell": {"a": 8.394, "b": 7.443, "c": 10.994, "alpha": 90, "beta": 96.54, "gamma": 109.34}, "sites": [["C", "2i", -0.0142, 0.245, 0.4682], ["C", "2i", 0.0031, 0.2308, 0.2455], ["C", "2i", 0.0694, 0.8421, 0.8712], ["C", "2i", 0.0867, 0.8325, 0.6537], ["C", "2i", 0.0817, 0.7493, 0.4241], ["C", "2i", 0.0581, 0.3408, 0.6684], ["C", "2i", 0.0757, 0.3859, 0.7936], ["C", "2i", 0.2325, 0.9773, 0.8923], ["C", "2i", 0.248, 0.9718, 0.6743], ["C", "2i", 0.2031, 0.3881, 0.6072], ["C", "2i", 0.2395, 0.4768, 0.8498], ["C", "2i", 0.3101, 0.0487, 1.0197], ["C", "2i", 0.3203, 0.0416, 0.7919], ["C", "2i", 0.3195, 0.0395, 0.3364], ["C", "2i", 0.3662, 0.4789, 0.663], ["C", "2i", 0.3831, 0.5239, 0.7875], ["H", "2i", 0.0332, 0.644, 0.1562], ["H", "2i", -0.0005, 0.2113, 0.0514], ["H", "2i", 0.1266, 0.3418, 0.2593], ["H", "2i", 0.2388, 0.128, 0.0599], ["H", "2i", 0.2201, 1.0181, 0.2597], ["H", "2i", 0.3171, 0.0296, 0.5978], ["H", "2i", 0.3056, 0.1362, 0.4057], ["H", "2i", 0.4415, 0.1421, 1.0218], ["H", "2i", 0.3077, 0.9294, 0.0784], ["H", "2i", 0.4453, 0.1497, 0.8048], ["H", "2i", 0.4457, 0.0936, 0.3066], ["H", "2i", 0.4922, 0.4082, 0.1628], ["H", "2i", 0.5232, 0.4914, 0.3855], ["O", "2i", 0.1598, 0.3288, 0.4867], ["O", "2i", 0.3088, 0.6839, 0.301], ["S", "2i", 0.2987, 0.8122, 0.4026], ["Cl", "2i", 0.268, 0.5378, 1.006]], "relaxed_in": "r²SCAN+rVV10", "starting_structure": "a measured one from the Crystallography Open Database"}, "values": {"refractive_index_at_long_wavelengths": 1.91, "electronic_permittivity": 3.64, "refractive_index_at_589_nm": 2.01, "refractive_index_at_589_nm_by_polarisation": {"at 17° from b": 1.62, "at 32° from a": 1.97, "at 24° from c": 2.36}, "birefringence_at_long_wavelengths": 0.576, "birefringence_at_589_nm": 0.734, "abbe_number": 11, "onset_of_direct_absorption_at_1_per_μm_eV": 3.53, "onset_above_band_gap_eV": 0.05, "onset_of_direct_absorption_at_10_per_μm_eV": 3.6, "direct_absorption_at_589_nm_per_μm": 0, "efficiency_of_an_ideal_solar_cell_0.5_μm_thick_by_direct_absorption_percent": 1.2}, "ground_state": {"method": "r²SCAN+rVV10", "program": "dft", "energy_above_hull_meV_per_atom": 219, "magnetic_order": "none"}, "notes_on_the_results": {"notes": ["Every transition is moved up by 0.64 eV, which makes the least direct gap 3.48 eV, as in HSE06. That is also its band gap.", "The transition across r²SCAN+rVV10's least direct gap, at the zone-boundary point k = (0, 0, 0.5), is forbidden or nearly so: its Kane energy 2|p|²/m is under 0.01 eV. The first transition at that point whose mean Kane energy is 1 eV or more lies 0.20 eV higher.", "Some polarisation reaches 1 per μm at 3.51 eV, and each has done so by 3.76 eV. But they don't all reach it at once until 4.17 eV.", "Up to 10 eV, the mean ε₂, smoothed by 0.1 eV, has peaks of 7.9 at 3.8 eV, 3.8 at 5.9 eV and 1.4 at 7.4 eV.", "The remaining notes are on the crystal's structure and ground state.", "The crystal's relaxation moved far from the starting structure.", "Its volume ends 6% smaller and its cell's b ends 8% shorter than in the measured structure from which it began. The calculation leaves out thermal and zero-point expansion."]}, "run_times": {"this_property": ["HSE06 single point with band energies (66 atoms, 18 k-points, bands at 8 k-points): 72 s on 32 vCPUs (Intel Xeon).", "r²SCAN+rVV10 single point with independent-particle optics (66 atoms, 32 k-points, 259 bands, k·p interpolation between the k-points): 83 s on 16 vCPUs (Intel Xeon).", "r²SCAN+rVV10 single point with independent-particle optics (66 atoms, 32 k-points, 1 k-point for the optics, 92 empty bands): 84 s on 16 vCPUs (Intel Xeon).", "Together these used 83 vCPU-minutes."]}}